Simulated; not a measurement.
{"formula": "La4SiBiSe2", "space_group": "P2/m", "property": "optical response and colour of a metal", "method": {"name": "r²SCAN+rVV10", "program": "dft", "known_error": "In our tests on 21 metals, its reflectance near 633 nm missed the measured one by 4 percentage points in the median, but by 19 to 28 in copper, TiN and AuAl₂, and in an earlier test by 38 in VN."}, "notes": ["The spectrum is that of independent particles, without local fields or spin–orbit coupling. The free electrons' damping isn't calculated, but taken as 0.1 eV. The transitions between bands are smeared by 0.1 eV, and their lifetimes, which would smooth peaks and dips, are left out.", "A reflectance is a flat surface's at normal incidence, and the colour is that of its mirror reflection in daylight. They and ε are means over polarisations. The film is free-standing and has that mean ε, and the sunlight is AM1.5G. The sphere is far smaller than the wavelength, and a value for a range is a mean over photon energy. The dip is the lowest clear local minimum from 390 to 750 nm, and its place is only rough.", "r²SCAN+rVV10 misplaces the f levels of La, so the transitions from or to them are unreliable.", "The lowest plasmon is taken as the first energy at which ε₁ rises through zero with an ε₂ under 2, or under 5 if that zero is sharp. The strongest peak of energy loss can lie far higher."], "values": {"unscreened_plasma_energy_of_free_electrons_eV": 3.09, "least_unscreened_plasma_energy_over_polarisations_eV": 2.97, "polarisation_of_plasmon_and_onset": "none, as they are those of the mean ε", "lowest_plasmon_eV": 0.81, "interband_onset_eV": null, "width_of_clear_window_above_plasmon_eV": 0.0, "reflectance_percent": {"450 nm": 34, "550 nm": 31, "633 nm": 30, "650 nm": 30}, "permittivity_at_633_nm": {"ε1": 6.4, "ε2": 6.8}, "dip_in_reflectance": {"wavelength_nm": 620, "reflectance_percent": 30}, "interband_ε2": {"0.5 eV": 0.96, "0.75 eV": 0.82, "1 eV": 3.5, "1.25 eV": 7.2, "1.5 eV": 9.0, "2 eV": 6.6, "3 eV": 8.4, "5 eV": 8.1}, "colour_CIELAB": {"L*": 62, "a*": -1, "b*": -4, "C*": 4}, "sunlight_absorbed_by_an_opaque_piece_percent": 65, "daylight_through_a_10_nm_film_percent": 48, "width_of_hyperbolic_range_eV": 0.0, "absorption_of_a_small_sphere_in_water_um2_per_um3": {"400 to 700 nm": 13, "700 to 1350 nm": 6.4}, "mean_interband_ε2_from_800_to_2500_nm": 4.3}, "structure": {"cell": {"a": 7.617, "b": 4.445, "c": 7.756, "beta": 109.52}, "sites": [["La", "2m", 0.2533, 0, 0.7646], ["La", "2n", 0.2455, 0.5, 0.2371], ["Si", "1a", 0, 0, 0], ["Bi", "1f", 0, 0.5, 0.5], ["Se", "1e", 0.5, 0.5, 0], ["Se", "1g", 0.5, 0, 0.5]], "relaxed_in": "r²SCAN+rVV10", "starting_structure": "a calculated one from the Alexandria database"}, "ground_state": {"method": "r²SCAN+rVV10", "program": "dft", "energy_above_hull_meV_per_atom": 49, "magnetic_order": "none"}, "notes_on_the_results": {"notes": ["The free electrons' plasma energy is 3.09 eV (3.2 along b, 3.1 nearly perpendicular to the bc plane and 3.0 at 9° from c). With the transitions between bands, the lowest plasmon lies at 0.81 eV, where the mean ε₁ rises through zero and ε₂, with the free electrons' part, is 2.9. With such a loss a zero counts only if its width is under a fifth of its energy, and this one's width is 0.13 eV, which depends on the assumed damping.", "Up to 8 eV, the mean ε₂ of the transitions between bands has local peaks of 9.0 at 1.5 eV, 8.8 at 3.2 eV and 8.2 at 6.3 eV. It is already over 1 at 0.3 eV, the lowest energy that is looked at, so no onset is given. But it falls under 1 higher up. Counting only energies below 5 eV, it stays there longest from 0.50 eV, and that stretch ends at 0.78 eV. It is over 1 at the plasmon, so no clear window, in which it would stay under 1, opens there.", "At 633 nm, depending on the polarisation, the reflectance runs from 28 to 32%, a contrast of 4 points.", "Between 0.5 and 5 eV, a small sphere of it in water absorbs with its most prominent peak at 0.77 eV, where its cross-section for each volume is 20 μm² per μm³ and ε is −4.1 + 2.6i for the polarisation that absorbs most. By 5 eV that cross-section has risen further, to 43. The sphere's plasmon needs ε₁ near −3.5 and a small ε₂.", "From 6.16 eV to 6.47 eV, ε₁ is negative for one polarisation and positive for another, and that is the widest of several such stretches. But to count as hyperbolic it has to be larger in size than ε₂ in both, and no such range is 0.05 eV wide. Within that stretch it comes nearest at 6.32 eV, where ε is −0.99 + 8.0i along b and 0.92 + 7.4i nearly perpendicular to the bc plane."]}, "run_times": {"this_property": ["r²SCAN+rVV10 single point with independent-particle optics (8 atoms, 250 k-points, 164 bands, k·p interpolation between the k-points): 59 s on 16 vCPUs (AMD EPYC)."]}}